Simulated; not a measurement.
{"material": "amorphous Ca₀.₆Hf₀.₄O₁.₄ on InAs", "family": "amorphous insulators on silicon, germanium and other cubic channels", "design": {"channel": "InAs", "host": "Ca", "guest": "Hf", "share": 0.4, "nitrogen": 0}, "what": "one periodic stack of amorphous Ca₀.₆Hf₀.₄O₁.₄ and InAs(001), with two interfaces", "formula": "Ca39Hf26In48As40O103", "method": "A stack is periodic, with two abrupt interfaces on InAs(001), and has no native oxide, interlayer, hydrogen or fixed charge. Both of the channel's faces end in In. The insulator has just enough extra anions to take the electrons of the faces' cut bonds. The insulator was melted and quenched between the faces by the learned potential PET-MAD, with every mass set to 25 u, under restraints that keep the channel whole, its back bonds free of anions, the anions apart and the film unpolarised. Then r²SCAN relaxed it for up to about eight steps at one k-point, with the channel's inner planes held, and lined up the two sides by the potentials at their atoms. The insulator's edges are medians over 6 cells of the glass alone, which PET-MAD quenched and r²SCAN relaxed. They are from PBE0 with 1/ε∞ of exact exchange, in one snapshot of PET-MAD's zero-point and 300 K vibrations. The channel's edges are HSE06's at r²SCAN's lattice, with the valence edge raised as spin–orbit coupling raises r²SCAN's. The code is our DFT code, but for the channel's lattice and spin–orbit shift and the glass's ε∞, which are VASP's.", "check_against_measurements": {"summary": "This method failed its check, against internal photoemission from one group on 12 channels and photoemission from seven groups on silicon. Between channels, a change in the insulator's conduction edge over the channel's valence edge was 0.68 eV off (root mean square), where 0.5 was allowed and predicting no change gives 0.70. A change of insulator was 0.69 eV off for electrons, against 0.64, and 0.87 for holes, against 0.92. Without silica, both were about twice as far off as predicting no change. Against internal photoemission, the conduction edges of insulators other than silica lay 0.5 eV too low on silicon, on average, and 0.5 eV too high on germanium. Barriers for holes were 0.7 eV too high on average, and Al₂O₃'s and HfO₂'s on silicon 0.9 to 2.3 eV too high. Nine of the alloy channels weren't compared, SiGe among them. The channel's gap, which the barrier for electrons subtracts, is unchecked, as are the density, the permittivity and the bonds.", "properties": {}}, "caveats": ["The potential feels no long-range field, and it sets where the ions near the interface end up, and so the interface's dipole. Melting eight pairs again in r²SCAN moved their mean barriers by up to 0.7 eV, and the standard errors leave that out.", "A stack has a gap if r²SCAN gives it over 0.3 eV at its one k-point. The others are averaged in, and the mean is unsound if they are the majority.", "By our own rule, a cell is partly crystallised if its cations' strongest Bragg peak is over half a perfect crystal's. Glassy ones have 0.15 to 0.4 of it, and some lie between.", "The hybrid's gaps of these glasses can miss those of real films by about 2 eV either way. Silica's is 9.9 eV against a measured 8.9 (Afanas'ev and Stesmans, 2000)."], "this_stack": {"electron_barrier_ev": 2.987, "hole_barrier_ev": 2.732, "r2scan_gap_at_one_k_point_ev": 1.305}, "mean_of_all_stacks": {"electron_barrier_ev": 3.398, "hole_barrier_ev": 2.322, "percent_with_a_gap": 100.0}, "partly_crystallised": false, "strongest_bragg_peak_of_the_cations": 0.242, "mean_atom_of_the_channel_faces": {"bonds_to_insulator_anions": 2.25, "bonds_to_insulator_cations": 0.25, "bonds_along_the_face": 0.0, "share_with_under_four_bonds": 0.0}, "largest_force_left_ev_angstrom": 0.176, "quench_ps": 14.1, "structure_from_learned_potential": {"lattice_angstrom": [[12.219, 0.0, 0.0], [0.0, 12.219, 0.0], [0.0, 0.0, 34.931]], "sites_fractional": [["In", 0.9995, 0.992, 0.4269], ["In", 0.2266, 0.2099, 0.4405], ["In", 0.9982, 0.4878, 0.4441], ["In", 0.2208, 0.7263, 0.4493], ["In", 0.5078, 0.0167, 0.4338], ["In", 0.7726, 0.2832, 0.439], ["In", 0.4745, 0.4925, 0.4267], ["In", 0.796, 0.7751, 0.4336], ["As", 0.126, 0.3667, 0.3977], ["As", 0.3711, 0.1284, 0.3932], ["As", 0.1357, 0.8615, 0.3934], ["As", 0.3601, 0.6408, 0.3934], ["As", 0.6208, 0.37, 0.3933], ["As", 0.8709, 0.1357, 0.3938], ["As", 0.6323, 0.875, 0.3966], ["As", 0.8883, 0.6224, 0.3927], ["In", 0.0024, 0.2543, 0.3496], ["In", 0.2488, 0.9953, 0.3497], ["In", 0.0028, 0.7501, 0.3488], ["In", 0.246, 0.498, 0.3511], ["In", 0.4989, 0.2503, 0.3483], ["In", 0.7505, 0.0028, 0.3499], ["In", 0.5005, 0.7518, 0.3499], ["In", 0.7519, 0.5028, 0.3512], ["As", 0.125, 0.125, 0.3061], ["As", 0.375, 0.375, 0.3061], ["As", 0.125, 0.625, 0.3061], ["As", 0.375, 0.875, 0.3061], ["As", 0.625, 0.125, 0.3061], ["As", 0.875, 0.375, 0.3061], ["As", 0.625, 0.625, 0.3061], ["As", 0.875, 0.875, 0.3061], ["In", 0.0, 0.0, 0.2623], ["In", 0.25, 0.25, 0.2623], ["In", 0.0, 0.5, 0.2623], ["In", 0.25, 0.75, 0.2623], ["In", 0.5, 0.0, 0.2623], ["In", 0.75, 0.25, 0.2623], ["In", 0.5, 0.5, 0.2623], ["In", 0.75, 0.75, 0.2623], ["As", 0.125, 0.375, 0.2186], ["As", 0.375, 0.125, 0.2186], ["As", 0.125, 0.875, 0.2186], ["As", 0.375, 0.625, 0.2186], ["As", 0.625, 0.375, 0.2186], ["As", 0.875, 0.125, 0.2186], ["As", 0.625, 0.875, 0.2186], ["As", 0.875, 0.625, 0.2186], ["In", 0.0, 0.25, 0.1749], ["In", 0.25, 0.0, 0.1749], ["In", 0.0, 0.75, 0.1749], ["In", 0.25, 0.5, 0.1749], ["In", 0.5, 0.25, 0.1749], ["In", 0.75, 0.0, 0.1749], ["In", 0.5, 0.75, 0.1749], ["In", 0.75, 0.5, 0.1749], ["As", 0.125, 0.125, 0.1312], ["As", 0.375, 0.375, 0.1312], ["As", 0.125, 0.625, 0.1312], ["As", 0.375, 0.875, 0.1312], ["As", 0.625, 0.125, 0.1312], ["As", 0.875, 0.375, 0.1312], ["As", 0.625, 0.625, 0.1312], ["As", 0.875, 0.875, 0.1312], ["In", 0.0026, 0.9998, 0.0867], ["In", 0.2479, 0.2489, 0.084], ["In", 0.9943, 0.5049, 0.0869], ["In", 0.2457, 0.7555, 0.0898], ["In", 0.4924, 0.0151, 0.0851], ["In", 0.7387, 0.2593, 0.0878], ["In", 0.4973, 0.5031, 0.0884], ["In", 0.7477, 0.76, 0.0867], ["As", 0.1137, 0.3797, 0.0413], ["As", 0.3823, 0.1458, 0.0341], ["As", 0.1456, 0.8874, 0.0428], ["As", 0.3708, 0.6334, 0.0482], ["As", 0.628, 0.3971, 0.0425], ["As", 0.8699, 0.1323, 0.0467], ["As", 0.6332, 0.9, 0.0434], ["As", 0.8824, 0.6449, 0.0416], ["In", 0.961, 0.2783, 0.0015], ["In", 0.2858, 0.989, 0.9914], ["In", 0.034, 0.7476, 0.0013], ["In", 0.2385, 0.5203, 0.0043], ["In", 0.471, 0.3297, 0.9947], ["In", 0.7396, 0.0386, 0.9965], ["In", 0.5052, 0.761, 0.0104], ["In", 0.7424, 0.5495, 0.9965], ["Ca", 0.2045, 0.462, 0.5033], ["O", 0.9532, 0.9112, 0.544], ["Ca", 0.5723, 0.6343, 0.9255], ["O", 0.3177, 0.2448, 0.6913], ["O", 0.532, 0.6316, 0.8605], ["O", 0.7506, 0.7508, 0.8116], ["O", 0.2678, 0.2038, 0.5944], ["Hf", 0.2765, 0.9069, 0.7194], ["Ca", 0.887, 0.0595, 0.5817], ["O", 0.1019, 0.6117, 0.4668], ["O", 0.5396, 0.6622, 0.6996], ["Ca", 0.3114, 0.9918, 0.597], ["Ca", 0.5022, 0.8228, 0.6699], ["Ca", 0.2247, 0.7679, 0.9393], ["Ca", 0.0856, 0.9493, 0.6564], ["O", 0.1574, 0.8208, 0.4985], ["O", 0.6126, 0.8199, 0.9209], ["Ca", 0.7398, 0.5391, 0.4914], ["Ca", 0.1501, 0.1816, 0.7], ["Hf", 0.4398, 0.1427, 0.8727], ["O", 0.1878, 0.2824, 0.7511], ["O", 0.5618, 0.5604, 0.4746], ["O", 0.2725, 0.9051, 0.659], ["O", 0.5546, 0.7443, 0.7801], ["Hf", 0.0149, 0.8146, 0.588], ["O", 0.51, 0.5762, 0.5568], ["Hf", 0.2674, 0.77, 0.5388], ["Hf", 0.3601, 0.3318, 0.737], ["Ca", 0.9733, 0.2787, 0.8975], ["Hf", 0.1083, 0.2324, 0.5971], ["O", 0.977, 0.6733, 0.5639], ["Hf", 0.6138, 0.0941, 0.6057], ["Ca", 0.0287, 0.2326, 0.4929], ["Ca", 0.5516, 0.7593, 0.579], ["O", 0.2069, 0.7276, 0.8766], ["Hf", 0.8395, 0.5311, 0.8893], ["O", 0.7746, 0.4869, 0.5516], ["O", 0.0209, 0.4122, 0.4996], ["Hf", 0.749, 0.8913, 0.6343], ["O", 0.0436, 0.3802, 0.5948], ["O", 0.514, 0.486, 0.7989], ["Hf", 0.3662, 0.6856, 0.8626], ["Ca", 0.8607, 0.2389, 0.7975], ["O", 0.8301, 0.3893, 0.9833], ["Hf", 0.951, 0.0352, 0.8468], ["Hf", 0.4624, 0.9741, 0.5208], ["Ca", 0.1168, 0.5668, 0.8673], ["O", 0.2424, 0.6325, 0.566], ["O", 0.9064, 0.8842, 0.4586], ["Hf", 0.127, 0.4059, 0.7856], ["Ca", 0.2304, 0.1671, 0.8071], ["O", 0.5767, 0.377, 0.9478], ["O", 0.0454, 0.8907, 0.8374], ["O", 0.0229, 0.1681, 0.5541], ["Ca", 0.4212, 0.8833, 0.7969], ["Hf", 0.4685, 0.47, 0.5145], ["Hf", 0.5669, 0.5274, 0.6688], ["O", 0.7575, 0.0545, 0.6309], ["O", 0.3639, 0.1917, 0.924], ["Hf", 0.3667, 0.4203, 0.8236], ["O", 0.2132, 0.2682, 0.4952], ["Hf", 0.7216, 0.3121, 0.9503], ["Ca", 0.2159, 0.9137, 0.8626], ["Ca", 0.4111, 0.6244, 0.7508], ["O", 0.3436, 0.4218, 0.9729], ["O", 0.4337, 0.9419, 0.7207], ["O", 0.0233, 0.8543, 0.9536], ["O", 0.8571, 0.1654, 0.8575], ["O", 0.3681, 0.4384, 0.4697], ["O", 0.784, 0.2381, 0.4971], ["O", 0.4177, 0.8757, 0.9769], ["Ca", 0.7015, 0.9346, 0.8091], ["Ca", 0.3521, 0.2241, 0.536], ["Hf", 0.9073, 0.7967, 0.8283], ["O", 0.3087, 0.04, 0.5303], ["Hf", 0.2138, 0.1305, 0.9184], ["O", 0.4013, 0.7166, 0.9208], ["Ca", 0.2522, 0.7092, 0.6563], ["O", 0.439, 0.3212, 0.8631], ["Hf", 0.6507, 0.1841, 0.5256], ["Ca", 0.6331, 0.3643, 0.8544], ["Ca", 0.983, 0.7429, 0.4991], ["O", 0.7256, 0.0515, 0.5489], ["O", 0.7725, 0.3653, 0.8999], ["Hf", 0.549, 0.1787, 0.793], ["O", 0.3434, 0.4294, 0.5513], ["O", 0.153, 0.2756, 0.9129], ["O", 0.2375, 0.9119, 0.7778], ["O", 0.0836, 0.7369, 0.6333], ["O", 0.3116, 0.5208, 0.8661], ["Ca", 0.8957, 0.5516, 0.7925], ["O", 0.5219, 0.0285, 0.9008], ["O", 0.6729, 0.5636, 0.6288], ["Ca", 0.5082, 0.7449, 0.4762], ["O", 0.2788, 0.9528, 0.9276], ["O", 0.8274, 0.9727, 0.9505], ["Ca", 0.169, 0.718, 0.7832], ["O", 0.3392, 0.6917, 0.4939], ["O", 0.7447, 0.7924, 0.588], ["O", 0.6959, 0.8397, 0.6836], ["O", 0.3934, 0.8561, 0.5596], ["O", 0.6776, 0.3074, 0.7898], ["O", 0.0401, 0.1158, 0.8069], ["O", 0.6009, 0.1783, 0.85], ["Ca", 0.8068, 0.6233, 0.5904], ["O", 0.5556, 0.0945, 0.486], ["O", 0.5802, 0.8526, 0.5216], ["O", 0.7022, 0.555, 0.7657], ["O", 0.2905, 0.4662, 0.7697], ["O", 0.2526, 0.5292, 0.6346], ["Ca", 0.9071, 0.3724, 0.5478], ["O", 0.1469, 0.6384, 0.9754], ["O", 0.8746, 0.9618, 0.7975], ["O", 0.9224, 0.9064, 0.6251], ["O", 0.1005, 0.093, 0.4602], ["O", 0.2686, 0.744, 0.7212], ["O", 0.5526, 0.3347, 0.5232], ["O", 0.9322, 0.1854, 0.9524], ["O", 0.7455, 0.5241, 0.8423], ["O", 0.137, 0.0767, 0.9694], ["O", 0.5186, 0.1468, 0.6461], ["Hf", 0.9919, 0.0192, 0.949], ["O", 0.9801, 0.4589, 0.8852], ["Hf", 0.4624, 0.8796, 0.9182], ["O", 0.5994, 0.6376, 0.9878], ["O", 0.2705, 0.0976, 0.8645], ["Ca", 0.3137, 0.3709, 0.9128], ["O", 0.5055, 0.1015, 0.5597], ["O", 0.4213, 0.9114, 0.469], ["Ca", 0.5436, 0.0901, 0.7072], ["O", 0.1326, 0.0019, 0.7145], ["O", 0.5841, 0.9247, 0.6189], ["O", 0.9636, 0.3796, 0.7812], ["O", 0.3892, 0.2753, 0.7909], ["O", 0.8238, 0.9226, 0.8678], ["O", 0.0919, 0.5577, 0.8031], ["Hf", 0.6106, 0.4168, 0.7512], ["Ca", 0.0492, 0.9557, 0.7717], ["O", 0.4352, 0.0764, 0.8167], ["O", 0.0704, 0.1384, 0.6404], ["O", 0.6734, 0.2395, 0.5813], ["O", 0.2043, 0.3499, 0.8301], ["O", 0.4029, 0.8554, 0.862], ["Ca", 0.7639, 0.8779, 0.5262], ["O", 0.6856, 0.1558, 0.9563], ["O", 0.6681, 0.4352, 0.6989], ["Ca", 0.1006, 0.5608, 0.6021], ["O", 0.0486, 0.0527, 0.8968], ["Ca", 0.1261, 0.9945, 0.5198], ["O", 0.6243, 0.0581, 0.7681], ["Ca", 0.8003, 0.8058, 0.9212], ["Ca", 0.3941, 0.2776, 0.6368], ["Hf", 0.6285, 0.6318, 0.8145], ["O", 0.5223, 0.2556, 0.7382], ["Ca", 0.684, 0.723, 0.7331], ["O", 0.4772, 0.4417, 0.6277], ["Ca", 0.7095, 0.0673, 0.8981], ["O", 0.791, 0.7131, 0.4895], ["O", 0.1649, 0.8817, 0.5751], ["Hf", 0.3723, 0.5482, 0.5978], ["O", 0.8351, 0.4355, 0.4496], ["O", 0.7716, 0.6035, 0.935], ["Ca", 0.6306, 0.4226, 0.5851], ["O", 0.9113, 0.6746, 0.8678], ["O", 0.9733, 0.74, 0.7811], ["O", 0.3401, 0.6999, 0.8059], ["O", 0.4615, 0.4565, 0.7195], ["O", 0.4274, 0.6854, 0.6252]]}, "structure_after_r2scan": {"lattice_angstrom": [[12.219, 0.0, 0.0], [0.0, 12.219, 0.0], [0.0, 0.0, 34.931]], "sites_fractional": [["In", 0.9986, 0.9805, 0.4266], ["In", 0.2242, 0.1957, 0.4405], ["In", 0.991, 0.4727, 0.445], ["In", 0.2134, 0.7124, 0.4508], ["In", 0.5012, 0.9983, 0.4359], ["In", 0.7677, 0.2727, 0.4416], ["In", 0.4707, 0.4796, 0.4255], ["In", 0.7931, 0.7671, 0.4333], ["As", 0.1252, 0.358, 0.3985], ["As", 0.3722, 0.1178, 0.3941], ["As", 0.1368, 0.8526, 0.3935], ["As", 0.3587, 0.6348, 0.3944], ["As", 0.6216, 0.3616, 0.3934], ["As", 0.8701, 0.1295, 0.3955], ["As", 0.6316, 0.8697, 0.3962], ["As", 0.8867, 0.6135, 0.393], ["In", 0.999, 0.2502, 0.3503], ["In", 0.2457, 0.9915, 0.35], ["In", 0.9991, 0.7459, 0.3493], ["In", 0.2426, 0.4939, 0.3517], ["In", 0.4953, 0.2452, 0.3489], ["In", 0.7489, 0.001, 0.3503], ["In", 0.4976, 0.7482, 0.3504], ["In", 0.7485, 0.4992, 0.3512], ["As", 0.125, 0.125, 0.3061], ["As", 0.375, 0.375, 0.3061], ["As", 0.125, 0.625, 0.3061], ["As", 0.375, 0.875, 0.3061], ["As", 0.625, 0.125, 0.3061], ["As", 0.875, 0.375, 0.3061], ["As", 0.625, 0.625, 0.3061], ["As", 0.875, 0.875, 0.3061], ["In", 0.0, 0.0, 0.2623], ["In", 0.25, 0.25, 0.2623], ["In", 0.0, 0.5, 0.2623], ["In", 0.25, 0.75, 0.2623], ["In", 0.5, 0.0, 0.2623], ["In", 0.75, 0.25, 0.2623], ["In", 0.5, 0.5, 0.2623], ["In", 0.75, 0.75, 0.2623], ["As", 0.125, 0.375, 0.2186], ["As", 0.375, 0.125, 0.2186], ["As", 0.125, 0.875, 0.2186], ["As", 0.375, 0.625, 0.2186], ["As", 0.625, 0.375, 0.2186], ["As", 0.875, 0.125, 0.2186], ["As", 0.625, 0.875, 0.2186], ["As", 0.875, 0.625, 0.2186], ["In", 0.0, 0.25, 0.1749], ["In", 0.25, 0.0, 0.1749], ["In", 0.0, 0.75, 0.1749], ["In", 0.25, 0.5, 0.1749], ["In", 0.5, 0.25, 0.1749], ["In", 0.75, 0.0, 0.1749], ["In", 0.5, 0.75, 0.1749], ["In", 0.75, 0.5, 0.1749], ["As", 0.125, 0.125, 0.1312], ["As", 0.375, 0.375, 0.1312], ["As", 0.125, 0.625, 0.1312], ["As", 0.375, 0.875, 0.1312], ["As", 0.625, 0.125, 0.1312], ["As", 0.875, 0.375, 0.1312], ["As", 0.625, 0.625, 0.1312], ["As", 0.875, 0.875, 0.1312], ["In", 0.0049, 0.9969, 0.0867], ["In", 0.252, 0.2438, 0.0835], ["In", 0.9983, 0.5003, 0.0862], ["In", 0.2489, 0.7518, 0.0895], ["In", 0.4952, 0.0101, 0.0849], ["In", 0.7406, 0.2574, 0.0881], ["In", 0.4993, 0.5007, 0.0885], ["In", 0.7519, 0.7546, 0.0863], ["As", 0.1163, 0.3714, 0.0409], ["As", 0.3844, 0.1358, 0.0338], ["As", 0.1467, 0.883, 0.0431], ["As", 0.3736, 0.6285, 0.048], ["As", 0.6296, 0.392, 0.0435], ["As", 0.8692, 0.1277, 0.0484], ["As", 0.6342, 0.8915, 0.0438], ["As", 0.8851, 0.6375, 0.0407], ["In", 0.9646, 0.2644, 0.0015], ["In", 0.2904, 0.973, 0.9911], ["In", 0.0421, 0.7376, 0.0013], ["In", 0.2449, 0.5103, 0.0048], ["In", 0.4765, 0.3173, 0.9956], ["In", 0.7458, 0.0275, 0.9978], ["In", 0.5121, 0.7489, 0.009], ["In", 0.7457, 0.5344, 0.9963], ["Ca", 0.1979, 0.4427, 0.4996], ["O", 0.9425, 0.8811, 0.5456], ["Ca", 0.575, 0.6202, 0.9241], ["O", 0.3311, 0.1895, 0.6986], ["O", 0.5338, 0.6128, 0.8582], ["O", 0.7484, 0.7472, 0.825], ["O", 0.2598, 0.1871, 0.5966], ["Hf", 0.2643, 0.8814, 0.7218], ["Ca", 0.8822, 0.03, 0.5823], ["O", 0.0946, 0.5965, 0.4677], ["O", 0.5036, 0.6518, 0.6993], ["Ca", 0.3046, 0.9657, 0.5992], ["Ca", 0.4943, 0.8176, 0.6755], ["Ca", 0.223, 0.7541, 0.9361], ["Ca", 0.0808, 0.9192, 0.6564], ["O", 0.1489, 0.8024, 0.5002], ["O", 0.6139, 0.8044, 0.9233], ["Ca", 0.7307, 0.5303, 0.4928], ["Ca", 0.1488, 0.1533, 0.7001], ["Hf", 0.4439, 0.1279, 0.8723], ["O", 0.181, 0.2758, 0.7458], ["O", 0.5542, 0.5394, 0.4755], ["O", 0.2701, 0.8751, 0.6612], ["O", 0.5832, 0.7363, 0.7755], ["Hf", 0.0053, 0.7857, 0.5895], ["O", 0.4932, 0.5504, 0.5555], ["Hf", 0.2563, 0.7489, 0.5407], ["Hf", 0.3523, 0.3147, 0.7363], ["Ca", 0.9839, 0.2597, 0.8986], ["Hf", 0.0989, 0.2071, 0.5974], ["O", 0.9627, 0.6457, 0.5656], ["Hf", 0.6086, 0.0713, 0.6076], ["Ca", 0.0302, 0.2117, 0.495], ["Ca", 0.5404, 0.7251, 0.5829], ["O", 0.2096, 0.7121, 0.8724], ["Hf", 0.8461, 0.5133, 0.8916], ["O", 0.7598, 0.4701, 0.5527], ["O", 0.016, 0.3909, 0.4996], ["Hf", 0.7414, 0.8666, 0.6371], ["O", 0.0239, 0.3496, 0.5932], ["O", 0.5078, 0.4617, 0.7934], ["Hf", 0.3706, 0.6695, 0.8606], ["Ca", 0.8685, 0.2203, 0.7991], ["O", 0.8304, 0.3713, 0.9838], ["Hf", 0.9571, 0.0208, 0.8484], ["Hf", 0.4546, 0.9482, 0.5234], ["Ca", 0.1162, 0.5503, 0.8685], ["O", 0.2272, 0.6115, 0.5672], ["O", 0.9072, 0.871, 0.4582], ["Hf", 0.1254, 0.3896, 0.7855], ["Ca", 0.2308, 0.1436, 0.8058], ["O", 0.5827, 0.355, 0.9488], ["O", 0.0524, 0.8774, 0.8371], ["O", 0.0262, 0.131, 0.5544], ["Ca", 0.4294, 0.8709, 0.7951], ["Hf", 0.4597, 0.4431, 0.5129], ["Hf", 0.52, 0.5198, 0.6647], ["O", 0.7537, 0.0294, 0.6316], ["O", 0.3714, 0.1755, 0.9243], ["Hf", 0.3637, 0.3984, 0.8231], ["O", 0.2119, 0.2485, 0.4959], ["Hf", 0.7276, 0.2902, 0.9496], ["Ca", 0.2236, 0.9012, 0.8594], ["Ca", 0.393, 0.599, 0.7493], ["O", 0.3511, 0.412, 0.9738], ["O", 0.4211, 0.9216, 0.7245], ["O", 0.0447, 0.8377, 0.9519], ["O", 0.8625, 0.1498, 0.8595], ["O", 0.3632, 0.4177, 0.4667], ["O", 0.7747, 0.2244, 0.4999], ["O", 0.4224, 0.8632, 0.9767], ["Ca", 0.7086, 0.8868, 0.7776], ["Ca", 0.346, 0.2006, 0.5379], ["Hf", 0.9086, 0.7859, 0.8346], ["O", 0.3013, 0.0134, 0.5333], ["Hf", 0.2202, 0.1151, 0.9185], ["O", 0.4032, 0.7005, 0.9193], ["Ca", 0.2434, 0.6748, 0.6585], ["O", 0.4421, 0.3058, 0.8628], ["Hf", 0.6433, 0.1608, 0.5274], ["Ca", 0.6379, 0.3513, 0.8551], ["Ca", 0.9738, 0.7288, 0.4997], ["O", 0.7194, 0.0286, 0.5502], ["O", 0.7763, 0.35, 0.9004], ["Hf", 0.5521, 0.1629, 0.7928], ["O", 0.3278, 0.4055, 0.5472], ["O", 0.1621, 0.2619, 0.9153], ["O", 0.2356, 0.899, 0.7805], ["O", 0.0752, 0.7073, 0.6348], ["O", 0.3136, 0.5035, 0.8647], ["Ca", 0.9034, 0.5432, 0.7974], ["O", 0.5247, 0.012, 0.8998], ["O", 0.6453, 0.5492, 0.629], ["Ca", 0.498, 0.7214, 0.4782], ["O", 0.287, 0.9361, 0.9263], ["O", 0.8466, 0.9433, 0.9615], ["Ca", 0.1666, 0.7072, 0.7897], ["O", 0.3284, 0.6719, 0.4958], ["O", 0.7343, 0.7671, 0.5912], ["O", 0.6989, 0.8106, 0.6876], ["O", 0.3836, 0.8289, 0.5633], ["O", 0.6881, 0.2899, 0.7911], ["O", 0.0395, 0.0993, 0.8053], ["O", 0.6041, 0.1648, 0.8495], ["Ca", 0.7931, 0.5973, 0.5948], ["O", 0.5466, 0.0702, 0.489], ["O", 0.5682, 0.8242, 0.5254], ["O", 0.7157, 0.5389, 0.7714], ["O", 0.2883, 0.4484, 0.771], ["O", 0.2353, 0.489, 0.6322], ["Ca", 0.8886, 0.3532, 0.5445], ["O", 0.1531, 0.6273, 0.9759], ["O", 0.867, 0.9448, 0.8028], ["O", 0.9151, 0.8776, 0.6269], ["O", 0.1012, 0.076, 0.4611], ["O", 0.2486, 0.7204, 0.7245], ["O", 0.5384, 0.3062, 0.5247], ["O", 0.9399, 0.1663, 0.9535], ["O", 0.7467, 0.5126, 0.8462], ["O", 0.1432, 0.0581, 0.9692], ["O", 0.5113, 0.1293, 0.6467], ["Hf", 0.0002, 0.9994, 0.9478], ["O", 0.9868, 0.4399, 0.8908], ["Hf", 0.463, 0.865, 0.9174], ["O", 0.6012, 0.6212, 0.987], ["O", 0.2751, 0.0853, 0.8641], ["Ca", 0.322, 0.356, 0.9139], ["O", 0.4989, 0.0727, 0.5623], ["O", 0.4166, 0.8899, 0.4704], ["Ca", 0.4988, 0.0898, 0.7082], ["O", 0.1229, 0.9747, 0.7151], ["O", 0.5774, 0.9016, 0.6233], ["O", 0.9631, 0.3664, 0.785], ["O", 0.3858, 0.2533, 0.7898], ["O", 0.8596, 0.907, 0.8794], ["O", 0.096, 0.5414, 0.8043], ["Hf", 0.6175, 0.4019, 0.7555], ["Ca", 0.0394, 0.9331, 0.7728], ["O", 0.4388, 0.0609, 0.8164], ["O", 0.0677, 0.1123, 0.6413], ["O", 0.6653, 0.2167, 0.5827], ["O", 0.2035, 0.3265, 0.8288], ["O", 0.4078, 0.8385, 0.8607], ["Ca", 0.75, 0.8518, 0.5296], ["O", 0.697, 0.1318, 0.9527], ["O", 0.6369, 0.4657, 0.7036], ["Ca", 0.084, 0.531, 0.6012], ["O", 0.0596, 0.0448, 0.8963], ["Ca", 0.1196, 0.9743, 0.5212], ["O", 0.6143, 0.0435, 0.7637], ["Ca", 0.7989, 0.7919, 0.9275], ["Ca", 0.3808, 0.2566, 0.6409], ["Hf", 0.6414, 0.6291, 0.8152], ["O", 0.5274, 0.2593, 0.74], ["Ca", 0.6744, 0.652, 0.7207], ["O", 0.4604, 0.4102, 0.6224], ["Ca", 0.7098, 0.049, 0.8916], ["O", 0.7812, 0.7032, 0.4888], ["O", 0.1546, 0.858, 0.5779], ["Hf", 0.3516, 0.5135, 0.594], ["O", 0.8281, 0.425, 0.4533], ["O", 0.7794, 0.5915, 0.9363], ["Ca", 0.6166, 0.3993, 0.5856], ["O", 0.9273, 0.6458, 0.866], ["O", 0.9663, 0.7314, 0.785], ["O", 0.3499, 0.6882, 0.8038], ["O", 0.4138, 0.4349, 0.7045], ["O", 0.4169, 0.6369, 0.628]]}, "definitions": "The barrier for holes is the channel's valence edge less the insulator's, and that for electrons is the insulator's conduction edge less the channel's. By our own rule, the glass's valence edge passes over one filled level for every 20 anions, which in oxides usually puts it 0.2 to 0.7 eV under the highest, and with nitrogen can put it further. Its conduction edge passes over up to as many empty levels that are spread over fewer than ten atoms.", "run_times": ["r²SCAN and HSE06 on the channel's crystal in our DFT code (8 atoms): 52 s on 16 vCPUs (AMD EPYC).", "melt, quench and vibrations of the glass with PET-MAD, 6 runs (108 atoms): 1,564 to 2,542 s each on 4 vCPUs (AMD EPYC).", "r²SCAN relaxation of the glass in our DFT code, 6 runs (108 atoms): 190 to 633 s each on 16 vCPUs (AMD EPYC, Intel Xeon).", "levels of the glass in our DFT code, once with HSE06 and twice with dielectric-dependent PBE0, 6 runs (108 atoms): 453 to 905 s each on 16 vCPUs (AMD EPYC, Intel Xeon).", "melt and quench of the insulator on the channel with PET-MAD, 10 runs (256 atoms): 740 to 1,369 s each on 16 vCPUs (AMD EPYC, Intel Xeon).", "r²SCAN relaxation of the stack in our DFT code, 10 runs (256 atoms): 409 to 1,221 s each on 16 vCPUs (AMD EPYC, Intel Xeon)."]}